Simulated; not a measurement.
{"formula": "C8H16LiNO", "space_group": "P-1", "property": "band gap", "method": {"name": "HSE06, without phonons or spin–orbit coupling, but for the values that name the coupling", "program": "dft", "known_error": ""}, "notes": ["HSE06's band edges were sought on its k-mesh, at points where the ground state's bands lie at or near their edges, and where its own levels pointed to a narrower gap. So a place that symmetry doesn't fix is usually taken from those bands, and is only rough.", "Coordinates of k are in the reciprocal axes of the conventional cell."], "values": {"band_gap_eV": 3.89, "gap_type": "indirect", "valence_top_at": "zone-boundary point k = (0, 0.5, −0.5)", "conduction_bottom_at": "near k = (−0.2, 0.04, 0.22)", "least_direct_gap_eV": 3.93, "least_direct_gap_at": "Γ", "band_gap_with_spin_orbit_eV": 3.89}, "structure": {"cell": {"a": 7.174, "b": 7.961, "c": 8.539, "alpha": 107.5, "beta": 100.18, "gamma": 92.12}, "sites": [["Li", "2i", 0.0567, 0.3575, 0.4818], ["C", "2i", 0.1046, 0.3349, 0.8261], ["C", "2i", 0.1729, 0.1142, 0.1866], ["C", "2i", 0.2447, 0.6095, 0.5463], ["C", "2i", 0.2586, 0.1298, 0.6285], ["C", "2i", 0.3002, 0.0912, 0.4538], ["C", "2i", 0.3188, 0.6189, 0.7174], ["C", "2i", 0.3355, 0.7609, 0.8577], ["C", "2i", 0.3739, 0.4444, 0.7396], ["O", "2i", 0.144, 0.1394, 0.3529], ["N", "2i", 0.2077, 0.3111, 0.6893], ["H", "2i", 0.0261, 0.7544, 0.2159], ["H", "2i", 0.0677, 0.4711, 0.8645], ["H", "2i", 0.0512, 0.1618, 0.1224], ["H", "2i", 0.1375, 0.0403, 0.625], ["H", "2i", 0.1909, 0.3096, 0.9355], ["H", "2i", 0.1794, 0.9736, 0.1222], ["H", "2i", 0.2403, 0.7374, 0.5231], ["H", "2i", 0.306, 0.1875, 0.1881], ["H", "2i", 0.312, 0.5169, 0.4548], ["H", "2i", 0.3057, 0.8918, 0.8516], ["H", "2i", 0.3157, 0.9496, 0.4008], ["H", "2i", 0.3814, 0.1031, 0.7123], ["H", "2i", 0.3824, 0.7479, 0.9811], ["H", "2i", 0.4312, 0.1662, 0.4521], ["H", "2i", 0.4443, 0.4616, 0.8694], ["H", "2i", 0.4755, 0.3937, 0.6592]], "relaxed_in": "r²SCAN+rVV10", "starting_structure": "a measured one from the Crystallography Open Database"}, "ground_state": {"method": "r²SCAN+rVV10", "program": "dft", "energy_above_hull_meV_per_atom": 214, "band_gap_eV": 3.13, "magnetic_order": "none"}, "notes_on_the_results": {"notes": ["Spin–orbit coupling doesn't change the gap in r²SCAN on this structure, and so is taken not to change HSE06's.", "The remaining notes are on the crystal's structure and ground state.", "Its volume ends 7% smaller than in the measured structure from which it began. The calculation leaves out thermal and zero-point expansion."]}, "run_times": {"this_property": ["HSE06 single point with band energies (54 atoms, 18 k-points, bands at 7 k-points): 26 s on 16 vCPUs (AMD EPYC).", "r²SCAN single point, 2 runs (54 atoms): 8 s (36 k-points) and 17 s (96 k-points) on 16 vCPUs (AMD EPYC).", "r²SCAN single point with band energies, 2 runs (54 atoms, 36 k-points): 11 s (bands at 44 k-points) and 13 s (bands at 107 k-points) on 16 vCPUs (AMD EPYC).", "r²SCAN+SOC single point with band energies (54 atoms, 36 k-points, with a search for the band edges over many further k-points): 20 s on 16 vCPUs (AMD EPYC).", "Together these used 25 vCPU-minutes.", "Of these, the runs added for a study of the band edges with spin–orbit coupling (methods run: r²SCAN, r²SCAN+SOC) used 18 vCPU-minutes.", "A calculation may also rest on runs that weren't added for it."]}}